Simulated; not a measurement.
{"formula": "La3Pd6Ga2", "space_group": "Im-3m", "property": "relaxed structure and formation energy", "method": {"name": "r²SCAN", "program": "dft", "known_error": "On alloys and other crystals with few anions or none in our tests, it missed measured formation enthalpies by 0.05 eV per atom and volumes by 1.5% on average. Its competing phases and elements may have used any of our builds. Put on one zero, their energies agreed within 0.13 meV per atom in nine of ten, but about one magnetic run in fifty ended in another state."}, "notes": ["A learned potential took the relaxation's first steps, and DFT finished it. No distortion of lower symmetry was looked for, except any that an order of spins or orbitals brings, so the crystal may be unstable against one.", "The hull is built from a list of measured and predicted phases of these elements, in the same method. Most of those were relaxed by a learned potential and then loosely by DFT, which in a few left the potential's cell as it was.", "In our tests the cohesive energies of 22 transition metals missed by 0.4 eV per atom on average, and a compound carries its elements' errors in proportion.", "The states at the Fermi level are averaged over about 0.1 eV.", "The formation energy is relative to double hcp La, fcc Pd (ferromagnetic in r²SCAN, unlike the real metal; the moments lower that metal by about 10 meV per Pd atom) and α-Ga.", "Our list of phases has no other structure of this formula, so none was compared."], "caution": "Some of these results are doubtful; see the notes after them.", "structure": {"cell": {"a": 9.629}, "sites": [["La", "12e", 0.2912, 0, 0], ["Pd", "24h", 0, 0.3328, 0.3328], ["Ga", "8c", 0.25, 0.25, 0.25]], "relaxed_in": "r²SCAN", "before_relaxation": {"source": "a calculated one from the Alexandria database", "space_group": "Im-3m", "cell": {"a": 9.684}, "sites": [["La", "12e", 0.291, 0, 0], ["Pd", "24h", 0, 0.333, 0.333], ["Ga", "8c", 0.25, 0.25, 0.25]]}}, "values": {"formation_energy_eV_per_atom": -0.844, "energy_above_hull_meV_per_atom": 47, "cohesive_energy_eV_per_atom": 4.67, "band_gap_eV": 0.0, "states_at_fermi_level_per_eV_per_atom": 0.64, "unenhanced_sommerfeld_coefficient_mJ_per_K2_per_mol_of_atoms": 1.5, "density_g_per_cm3": 8.89, "volume_Å3_per_atom": 20.29, "magnetic_order": "none", "kind_of_order_is_decided_in_this_method": false, "list_of_orders": [{"order": "parallel spins", "energy_meV_per_magnetic_atom": -4.1}, {"order": "no moments", "energy_meV_per_magnetic_atom": 0}], "dimensions_of_bonding": 3, "is_polar": false, "nearest_neighbours_Å": {"Pd–Ga": 2.66, "La–Pd": 3.04}, "neighbours": {"La": "8 Pd (4 at 3.04 and 4 at 3.23 Å), 4 Ga at 3.43 Å and 5 La (4 at 3.97 and 1 at 4.02 Å)", "Pd": "2 Ga at 2.66 Å, 6 Pd (4 at 2.78 and 2 at 3.22 Å) and 4 La (2 at 3.04 and 2 at 3.23 Å)", "Ga": "6 Pd at 2.66 Å and 6 La at 3.43 Å [icosahedron]"}, "lowest_mixture_of_other_formulas": [{"formula": "LaPd2Ga", "space_group": "Pnma", "share_of_atoms": 0.703, "formation_energy_eV_per_atom": -0.898, "structure_is_from": "the Materials Project"}, {"formula": "La3Pd5", "space_group": "Fdd2", "share_of_atoms": 0.194, "formation_energy_eV_per_atom": -0.879, "structure_is_by_analogy": true}, {"formula": "La4Pd12Ga", "space_group": "Im-3m", "share_of_atoms": 0.103, "formation_energy_eV_per_atom": -0.866, "structure_is_by_analogy": true}], "energy_above_that_mixture_meV_per_atom": 47}, "notes_on_the_results": {"notes": ["The magnetic order is undecided, since the lowest states are too close to rank with confidence. One of them has a net moment of 0.7 μB per formula unit, and the values are for another.", "This is the lowest state found from eight collinear starts. The list's distances and energies, per La, are from rougher runs with fewer k-points, on the structure relaxed from parallel spins. The differences below zero are too small for those runs to tell, and the lowest had no final run."]}, "run_times": {"relaxation_and_ground_state": ["The learned potential PET-MAD, first guess at the structure, which DFT may not use (22 atoms): 14 s on 4 vCPUs (Intel Xeon).", "r²SCAN single point, 10 runs: from 16 s (22 atoms, 128 k-points, light settings) to 4.5 min (44 atoms, 54 k-points, spin-polarised, light settings) on 4 vCPUs, summing to 9.4 min.", "r²SCAN single point (22 atoms, 5×5×5 k-mesh, spin-polarised, light settings): 8 s on 16 vCPUs (AMD EPYC).", "r²SCAN single point, 2 runs (44 atoms, spin-polarised, light settings): 6 s (54 k-points) and 17 s (64 k-points) on one H100 GPU.", "r²SCAN relaxation (22 atoms, 5×5×5 k-mesh, spin-polarised, 10 steps): 97 s on 16 vCPUs (AMD EPYC).", "r²SCAN relaxation (22 atoms, 5×5×5 k-mesh, spin-polarised, 10 steps): 3.5 min on 4 vCPUs (Intel Xeon 6975P-C).", "r²SCAN single point with band energies (22 atoms, 5×5×5 k-mesh, bands at 29 k-points): 25 s on 4 vCPUs (AMD EPYC 9R45).", "Together these used 82 vCPU-minutes and 23 s of an H100."]}}